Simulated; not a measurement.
{"formula": "Y6TcO12", "space_group": "R-3", "property": "relaxed structure and formation energy", "method": {"name": "r²SCAN", "program": "dft", "known_error": "On oxides and halides in our tests, it missed measured formation enthalpies by 0.07 eV per atom and volumes by 1% on average. Its competing phases and elements may have used any of our builds. Put on one zero, their energies agreed within 0.13 meV per atom in nine of ten, but about one magnetic run in fifty ended in another state."}, "notes": ["A learned potential took the relaxation's first steps, and DFT finished it. No distortion of lower symmetry was looked for, except any that an order of spins or orbitals brings, so the crystal may be unstable against one.", "The hull is built from a list of measured and predicted phases of these elements, in the same method. Most of those were relaxed by a learned potential and then loosely by DFT, which in a few left the potential's cell as it was.", "In our tests the cohesive energies of 22 transition metals missed by 0.4 eV per atom on average, and a compound carries its elements' errors in proportion.", "The density takes Tc's mass number as 98.", "A label such as O1 counts that element's sites, in the structure's order.", "The formation energy is relative to hcp Y (ferromagnetic in r²SCAN, unlike the real metal; the moments lower that metal by about 40 meV per Y atom), hcp Tc and O₂ molecules.", "Our list of phases has no other structure of this formula, so none was compared.", "Technetium has no stable isotope, so this crystal is radioactive.", "r²SCAN can choose the wrong magnetic order, or give one to a crystal that really has none."], "caution": "Some of these results are doubtful; see the notes after them.", "values": {"formation_energy_eV_per_atom": -3.404, "energy_above_hull_meV_per_atom": 6, "cohesive_energy_eV_per_atom": 6.83, "band_gap_eV": 0.36, "gap_is_direct": true, "least_direct_gap_eV": 0.36, "density_g_per_cm3": 5.35, "volume_Å3_per_atom": 13.44, "magnetic_order": "ferromagnetic", "kind_of_order_is_decided_in_this_method": false, "net_moment_μB_per_formula_unit": 1.0, "dimensions_of_bonding": 3, "is_polar": false, "nearest_neighbours_Å": {"Tc–O": 1.93, "Y–O": 2.18}, "neighbours": {"Y": "7 O at 2.18 to 2.65 Å", "Tc": "6 O at 1.93 Å [TcO₆ octahedron, angles 86 to 94°]", "O1": "4 Y at 2.18 to 2.29 Å", "O2": "1 Tc at 1.93 Å and 3 Y (1 at 2.38, 1 at 2.41 and 1 at 2.65 Å)"}, "shortest_distances_of_other_pairs_Å": {"Y–Y": 3.54, "Y–Tc": 3.58}, "lowest_mixture_of_other_formulas": [{"formula": "Y2O3", "space_group": "Ia-3", "share_of_atoms": 0.526, "formation_energy_eV_per_atom": -3.871, "structure_is_from": "the Materials Project"}, {"formula": "Y2TcO6", "space_group": "C2/c", "share_of_atoms": 0.474, "formation_energy_eV_per_atom": -2.897, "structure_is_by_analogy": true}], "energy_above_that_mixture_meV_per_atom": 6}, "structure": {"cell": {"a": 9.744, "c": 9.316}, "sites": [["Y", "18f", 0.0428, 0.2549, 0.6445], ["Tc", "3a", 0, 0, 0], ["O", "18f", 0.0325, 0.2239, 0.4007], ["O", "18f", 0.0392, 0.1839, 0.8893]], "relaxed_in": "r²SCAN", "before_relaxation": {"source": "a calculated one from the Open Quantum Materials Database", "space_group": "R-3", "cell": {"a": 9.763, "c": 9.333}, "sites": [["Y", "18f", 0.0429, 0.2555, 0.644], ["Tc", "3a", 0, 0, 0], ["O", "18f", 0.033, 0.2229, 0.4001], ["O", "18f", 0.0389, 0.185, 0.8878]]}}, "notes_on_the_results": {"notes": ["Another state ties with parallel spins, which are shown by convention.", "The lowest orders that were compared lie within 1 meV per magnetic atom of each other, so in this method the crystal would order only below about 10 K, if at all, unless other pairs of spins couple more strongly.", "Through its 7 O, Y shares edges with 8 Y and 1 Tc, and corners with 2 Y and 1 Tc. Through its 6 O, Tc shares edges with 6 Y, and corners with 6 Y.", "The relaxed crystal is itself among the listed phases, one from OQMD.", "The magnetic order is undecided, since the lowest states are too close to rank with confidence.", "The gap depends on the order: in r²SCAN and on the same k-points, another state, with opposed spins and no net moment, has a gap that is 0.11 eV wider.", "The band gap is direct, at the zone-boundary point k = (0.5, 0, 0.5). Both edges of the gap belong to the majority spin. Here k is in the reciprocal axes of the conventional cell.", "Without a U, the gap in r²SCAN of a compound with moments on an open d shell can be several times too narrow."]}, "run_times": {"relaxation_and_ground_state": ["The learned potential PET-MAD, first guess at the structure, which DFT may not use (19 atoms): 12 s on 4 vCPUs (AMD EPYC).", "r²SCAN single point, 4 runs (19 atoms): from 13 s (54 k-points, spin-polarised, light settings) to 15 s (54 k-points, light settings) on 4 vCPUs (Intel Xeon), summing to 57 s.", "r²SCAN single point, 5 runs (spin-polarised): from 11 s (19 atoms, 160 k-points) to 48 s (38 atoms, 80 k-points) on 16 vCPUs (Intel Xeon), summing to 2.0 min.", "r²SCAN relaxation (19 atoms, 81 k-points, spin-polarised, 5 steps): 6 s on 16 vCPUs (AMD EPYC).", "r²SCAN single point with band energies, 3 runs (19 atoms, 160 k-points, spin-polarised): from 9 s (bands at 38 k-points) to 19 s (bands at 30 k-points) on 16 vCPUs, summing to 41 s.", "Together these used 49 vCPU-minutes."]}}